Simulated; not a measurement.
{"formula": "Fe12O13", "space_group": "P1", "property": "electronic permittivity and Born charges", "method": {"name": "HSE06 perturbation theory, with the ions held, on the structure from r²SCAN+U (U = 2.5 eV on Fe), in its magnetic order", "program": "dft", "known_error": "In our tests of HSE06 on 15 magnetic insulators, beside four in which it gave no value or didn't finish, the electronic permittivity was typically 6% from the measured one, and no crystal's mean error was much over 10%, except in two compounds of Eu, whose values were 20 and 51% too high."}, "notes": ["The indices and the reflectance, at normal incidence, hold well below the gap and above the vibrations, and the polarisability is by Clausius and Mossotti's relation. A single permittivity is a mean over directions, and the single index and the reflectance follow from the mean electronic permittivity. The principal indices are listed lowest first, and the birefringence is their spread.", "Tensors have x along a and y in the plane of a and b, and a Born tensor is that of the atom at its site's listed position, with a row for each direction of the field. An element's sites are numbered in the structure's order.", "The structure's stability wasn't tested in HSE06.", "The remaining notes are on the crystal's structure and ground state.", "In our tests on oxides, the gap in r²SCAN with a U missed measured ones by 0.5 eV on average, and was about as often too wide as too narrow.", "r²SCAN+U can choose the wrong magnetic order, or give one to a crystal that really has none.", "With a U, an order of the d orbitals can distort a crystal far more than it really does."], "caution": "Some of these results are doubtful; see the notes after them.", "structure": {"cell": {"a": 6.776, "b": 6.827, "c": 6.834, "alpha": 107.2, "beta": 107.36, "gamma": 107.53}, "sites": [["Fe", "1a", 0, 0, 0], ["Fe", "1a", 0.0563, 0.6989, 0.2252], ["Fe", "1a", 0.1455, 0.3839, 0.4502], ["Fe", "1a", 0.2279, 0.0791, 0.6751], ["Fe", "1a", 0.3179, 0.7745, 0.9189], ["Fe", "1a", 0.3955, 0.4783, 0.1472], ["Fe", "1a", 0.4749, 0.164, 0.3726], ["Fe", "1a", 0.5412, 0.8455, 0.5858], ["Fe", "1a", 0.6141, 0.5452, 0.8328], ["Fe", "1a", 0.6907, 0.2227, 0.0649], ["Fe", "1a", 0.847, 0.6369, 0.5278], ["Fe", "1a", 0.9263, 0.3083, 0.7537], ["O", "1a", 0.0454, 0.3387, 0.0867], ["O", "1a", 0.1361, 0.0648, 0.3274], ["O", "1a", 0.1979, 0.7221, 0.5755], ["O", "1a", 0.2834, 0.4331, 0.801], ["O", "1a", 0.343, 0.1141, 0.0407], ["O", "1a", 0.3943, 0.8178, 0.2581], ["O", "1a", 0.4953, 0.4923, 0.4793], ["O", "1a", 0.5582, 0.188, 0.6964], ["O", "1a", 0.6636, 0.9051, 0.9264], ["O", "1a", 0.725, 0.5464, 0.1689], ["O", "1a", 0.8016, 0.2975, 0.4363], ["O", "1a", 0.9145, 0.9682, 0.674], ["O", "1a", 0.9534, 0.671, 0.8847]], "relaxed_in": "r²SCAN+U (U = 2.5 eV on Fe)", "starting_structure": "a calculated one from the Materials Project"}, "values": {"electronic_permittivity": 5.38, "refractive_index": 2.32, "principal_refractive_indices": [2.265, 2.322, 2.371], "birefringence": 0.106, "reflectance_below_the_gap": 0.158, "electronic_polarisability_Å3_per_formula_unit": 36.9, "electronic_permittivity_tensor": [[5.37, -0.06, -0.05], [-0.06, 5.5, -0.2], [-0.05, -0.2, 5.27]], "born_charges_e": [{"site": "Fe1", "mean": 3.93, "tensor": [[4.02, -0.27, 0.38], [-0.33, 3.95, -0.02], [0.37, -0.06, 3.8]]}, {"site": "Fe2", "mean": 2.17, "tensor": [[2.51, 0.52, 0], [0.6, 1.93, 0.15], [0.01, 0.14, 2.06]]}, {"site": "Fe3", "mean": 2.35, "tensor": [[2.38, -0.45, -0.1], [-0.38, 2.47, 0.19], [-0.07, 0.18, 2.19]]}, {"site": "Fe4", "mean": 2.39, "tensor": [[2.76, 0.22, -0.24], [0.32, 2.27, -0.01], [-0.47, -0.08, 2.13]]}, {"site": "Fe5", "mean": 2.29, "tensor": [[1.9, 0.08, -0.13], [-0.01, 2.25, -0.23], [-0.12, -0.26, 2.72]]}, {"site": "Fe6", "mean": 2.21, "tensor": [[2.7, 0.19, -0.03], [0.24, 1.89, 0.07], [-0.04, 0.03, 2.05]]}, {"site": "Fe7", "mean": 3.92, "tensor": [[3.66, 0.15, 0], [0.23, 4.12, -0.16], [0.16, -0.15, 3.98]]}, {"site": "Fe8", "mean": 2.3, "tensor": [[2.06, -0.05, 0.3], [-0.15, 2.26, -0.24], [0.29, -0.16, 2.59]]}, {"site": "Fe9", "mean": 2.35, "tensor": [[2.73, 0.22, -0.01], [0.26, 2.18, 0.01], [0.04, 0.06, 2.14]]}, {"site": "Fe10", "mean": 2.16, "tensor": [[2.07, -0.47, -0.09], [-0.34, 2.39, 0.35], [0.02, 0.35, 2.02]]}, {"site": "Fe11", "mean": 2.15, "tensor": [[1.99, -0.09, 0.04], [-0.16, 2.26, 0.4], [-0.03, 0.48, 2.19]]}, {"site": "Fe12", "mean": 2.41, "tensor": [[2.2, 0.01, 0.14], [-0.01, 2.43, -0.47], [0.13, -0.39, 2.58]]}, {"site": "O1", "mean": -2.53, "tensor": [[-2.52, 0.18, 0.06], [0.14, -2.86, -0.09], [0.03, 0.02, -2.21]]}, {"site": "O2", "mean": -2.33, "tensor": [[-2.19, 0.14, -0.01], [0.02, -2.18, -0.18], [-0.02, 0.1, -2.63]]}, {"site": "O3", "mean": -2.39, "tensor": [[-2.39, 0, -0.1], [0.07, -2.36, 0.11], [0.09, 0.04, -2.42]]}, {"site": "O4", "mean": -2.34, "tensor": [[-2.37, -0.01, 0.02], [-0.07, -2.27, 0.1], [0.07, 0.01, -2.36]]}, {"site": "O5", "mean": -2.32, "tensor": [[-2.43, 0.03, -0.13], [-0.18, -2.15, -0.13], [-0.04, 0.03, -2.37]]}, {"site": "O6", "mean": -2.42, "tensor": [[-1.86, 0.18, 0], [0.3, -2.96, 0.01], [-0.02, 0.03, -2.45]]}, {"site": "O7", "mean": -2.26, "tensor": [[-2.24, 0.12, -0.04], [-0.05, -2.37, -0.13], [0.06, -0.25, -2.18]]}, {"site": "O8", "mean": -2.49, "tensor": [[-2.34, 0.02, 0.18], [0.01, -2.37, 0.34], [0.04, 0.27, -2.75]]}, {"site": "O9", "mean": -2.4, "tensor": [[-3.08, 0.07, -0.06], [0.1, -2.21, -0.32], [-0.19, -0.29, -1.92]]}, {"site": "O10", "mean": -2.23, "tensor": [[-2.41, -0.35, -0.06], [-0.34, -2.06, 0.14], [-0.05, 0.15, -2.23]]}, {"site": "O11", "mean": -2.29, "tensor": [[-2.57, -0.3, -0.16], [-0.25, -1.95, 0.15], [-0.36, 0.08, -2.35]]}, {"site": "O12", "mean": -2.33, "tensor": [[-2.37, -0.05, 0.03], [-0.05, -2.36, 0.03], [0.1, -0.05, -2.26]]}, {"site": "O13", "mean": -2.28, "tensor": [[-2.19, -0.08, 0], [0.01, -2.31, -0.05], [0.02, -0.28, -2.33]]}]}, "ground_state": {"method": "r²SCAN+U", "program": "dft", "energy_above_hull_meV_per_atom": 31, "magnetic_order": "antiferromagnetic"}, "notes_on_the_results": {"notes": ["Where the gap without exact exchange is narrow or closed, as it is here, HSE06's electronic permittivity can be far off.", "The remaining notes are on the crystal's structure and ground state.", "The crystal's relaxation began in space group R-3 with 25 atoms in the primitive cell, and didn't keep that symmetry.", "The lowest calculated mixture of competing phases rests on the fitted energy of Fe, with which that metal's compounds are usually off by 0.1 eV for each of its atoms, and seldom by over 0.3. Alloys and other metal-rich compounds of Fe are left out in r²SCAN+U, and one of them might lower the mixture."]}, "run_times": {"this_property": ["HSE06 single point (50 atoms, 16 k-points, spin-polarised): 2.7 h on 16 vCPUs (AMD EPYC).", "HSE06 DFPT permittivity and Born charges with their ground state (50 atoms, 16 k-points, further k-points of its own for the field's response, spin-polarised): 43 min on 32 vCPUs (AMD EPYC).", "Together these used 66 vCPU-hours."]}}